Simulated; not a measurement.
{"material": "Nb4N3", "space_group": "I4/mmm (139)", "method": "Plane-wave PAW DFT in our DFT code, on a perfect, fully ordered crystal, which may really be disordered, or stable only at another pressure or temperature. The main method, r²SCAN, relaxed it at 0 K within its space group, and searched its primitive cell for a lower electronic or magnetic state. Its Fermi surface is in r²SCAN, PBEsol, LAK (the meta-GGA of Lebeda, Aschebrock and Kümmel), HSE06 and r²SCAN with spin–orbit coupling, all from that structure and any moments, with no further search. Spin–orbit coupling is left out unless it's named. The interpolated bands were cut into sheets at a row of energies, for a thermal mean at 295 K, and Chambers's formula was summed over the electrons' semiclassical orbits on them, without magnetic breakdown. Except in any section on phonons, the scattering isn't calculated. Every state is assumed to have either the same mean free path λ or the same relaxation time, whose size then cancels from the weak-field Hall coefficient.", "definitions": "The Hall tensor R is that of E = (R B) × J, and is negative for electrons. Its mean is a third of its trace. The Hall density is 1/|eR|, from that mean, and counts the carriers only for a single round pocket. ρλ is the resistivity times an equal path, and its mean is that of the mean conductivity. The Hall mobility is the size of the mean R over the mean resistivity, so in an anisotropic metal it mixes directions. It's left out where the anisotropy is extreme, or puts it above the mobility for every choice of axes. The ballistic conductance is per area of the named plane. x lies along a, y in the plane of a and b, and z at right angles to both.", "tests": "Our tests, as shares of a Hall tensor's largest component (or of 0.5e-10 m³/C, if that is more), for assumed scattering: in the main method, finer meshes and sheets moved about 4,000 metals' tensors at 0 K by a median 0.3%, about one in 100 by over 10%, and the worst by 56%. Our own sum over the triangles stands in for the orbits where the usual sheets failed, where ρλ differs over tenfold between directions, or where the tensors at 0 and 295 K lie very far apart. In PBEsol, VASP with BoltzTraP2 repeated 131 cells of up to 8 atoms within a median 2.5% for equal paths and 5% for equal times, though a tenth were over about 20% off, and the worst 73%. The finer settings moved the mean transverse magnetoresistance at 100 T nm by a median 0.3% of itself and up to 20%, where it's over 0.001%. HSE06's k-mesh is twice as coarse as the others', and neither it nor the phonons' meshes were tested.", "lab_check": "Our Hall coefficients missed their lab check, which was fixed beforehand for equal paths. In 15 nonmagnetic compounds at room temperature, two of them silicides and none an aluminide, the main method's differed from the measured ones by a median 59%, with one sign wrong, and 5 of 14 elements' signs were wrong too. For equal times the compounds' differed by 57%, with no sign wrong. With the phonons' own scattering they differed by 39%, with no sign wrong, in the 14 that gave a value. Most of the measurements are of films or were read off figures, and three doubtful ones were left out. Other studies of three of our worst misses, which we looked for only afterwards, differ from those used by up to tenfold and lie nearer to ours, so these figures may overstate our errors up to twofold.", "series": ["The N–Nb system: Hall coefficients"], "doubts": ["Some of these results are doubtful; see the notes after them."], "with_the_phonons'_scattering": {"method": "The linearised Boltzmann equation was solved at 295 K, at each functional's own 0 K lattice and without spin–orbit coupling, with harmonic phonons and their couplings from density-functional perturbation theory. It leaves out thermal expansion, anharmonicity, defects and all other scattering. The mean free path is ρλ over the resistivity, averaged over three axes.", "doubts": ["Some of these results are doubtful; see the notes after them."], "by_method": {"r²SCAN": {"Hall_coefficient_1e-10_m3_C": {"field along a": 0.107, "field along c": 1.48, "mean": 0.564}, "resistivity_uohm_cm": {"along a": 33.3, "along c": 41.5, "mean": 35.7}, "mean_free_path_nm": 3.01, "Hall_mobility_cm2_V_s": 1.6, "cell_lengths_A": [4.396, 4.396, 8.615]}}, "the_resistivity's_lab_check": "This method missed its lab check. At room temperature the main method differed from the measured phonon-limited resistivities of 10 compounds by a factor of 1.6 on average (7 too low). Studies of one compound can differ by 70%. It differed from 16 less certain values, most of which include defects' resistance, by a factor of 1.9 on average (15 too low).", "notes_on_the_results": {"doubts": ["In r²SCAN the program warned that its phonons hadn't converged with their meshes."]}}, "Hall_coefficient_at_295_K_for_assumed_scattering_1e-10_m3_C": {"r²SCAN": {"equal_mean_free_paths": {"field along a": 0.527, "field along c": -0.121, "mean": 0.311}, "equal_relaxation_times": {"field along a": 0.308, "field along c": -0.69, "mean": -0.025}}, "PBEsol": {"equal_mean_free_paths": {"field along a": 0.68, "field along c": 0.082, "mean": 0.481}, "equal_relaxation_times": {"field along a": 0.299, "field along c": -0.605, "mean": -0.002}}, "LAK": {"equal_mean_free_paths": {"field along a": 0.346, "field along c": -0.199, "mean": 0.164}, "equal_relaxation_times": {"field along a": 0.247, "field along c": -0.752, "mean": -0.086}}, "HSE06": {"equal_mean_free_paths": {"field along a": 0.359, "field along c": -0.234, "mean": 0.162}, "equal_relaxation_times": {"field along a": 0.279, "field along c": -0.788, "mean": -0.077}}, "r²SCAN with spin–orbit coupling": {"equal_mean_free_paths": {"field along a": 0.51, "field along c": -0.084, "mean": 0.312}, "equal_relaxation_times": {"field along a": 0.404, "field along c": -0.666, "mean": 0.048}}}, "its_mean_for_equal_paths": {"sign": "All 5 methods with a value have it positive, though they share that assumption.", "range_across_methods_1e-10_m3_C": 0.319, "as_percent_of_their_mean_size": 110.0, "equal_times_give_the_opposite_sign_in": ["LAK", "HSE06"]}, "from_that_mean": {"r²SCAN": {"sign": "as of holes", "Hall_density_1e22_per_cm3": 20.1, "Hall_density_per_atom": 2.39, "Hall_mobility_for_each_nm_of_path_cm2_V_s": 0.293}, "PBEsol": {"sign": "as of holes", "Hall_density_1e22_per_cm3": 13.0, "Hall_density_per_atom": 1.54, "Hall_mobility_for_each_nm_of_path_cm2_V_s": 0.466}, "r²SCAN with spin–orbit coupling": {"sign": "as of holes", "Hall_density_1e22_per_cm3": 20.0, "Hall_density_per_atom": 2.38, "Hall_mobility_for_each_nm_of_path_cm2_V_s": 0.292}}, "by_band_in_r²SCAN_for_equal_paths": {"about": "The bands near the Fermi level, upwards in energy, but for those with next to no part. Two that a screw axis sticks together on a face of the zone count as one.", "bands": [{"percent_of_the_conductivity": 20.9, "part_of_the_mean_Hall_coefficient_1e-10_m3_C": 0.516}, {"percent_of_the_conductivity": 57.0, "part_of_the_mean_Hall_coefficient_1e-10_m3_C": 0.715}, {"percent_of_the_conductivity": 22.1, "part_of_the_mean_Hall_coefficient_1e-10_m3_C": -0.92}]}, "magnetoresistance": {"about": "The rise of the resistivity in a field, in % and to no finer than 0.001, for equal paths. It depends only on the field times the path. A mean is over fields and currents along x, y and z. These values have no lab check.", "transverse_mean": {"r²SCAN": {"100 T nm": 0.85, "1000 T nm": 26.0}, "PBEsol": {"100 T nm": 0.96, "1000 T nm": 27.0}, "LAK": {"100 T nm": 0.8, "1000 T nm": 25.0}, "HSE06": {"100 T nm": 0.76, "1000 T nm": 25.0}, "r²SCAN with spin–orbit coupling": {"100 T nm": 0.75, "1000 T nm": 25.0}}, "longitudinal_mean": {"r²SCAN": {"100 T nm": 0.25, "1000 T nm": 5.4}, "PBEsol": {"100 T nm": 0.32, "1000 T nm": 6.1}, "LAK": {"100 T nm": 0.22, "1000 T nm": 5.1}, "HSE06": {"100 T nm": 0.2, "1000 T nm": 4.8}, "r²SCAN with spin–orbit coupling": {"100 T nm": 0.19, "1000 T nm": 4.9}}, "in_r²SCAN_at_100_T_nm": {"field along x": {"current along x": 0.23, "current along y": 0.56, "current along z": 1.6}, "field along y": {"current along x": 0.56, "current along y": 0.23, "current along z": 1.6}, "field along z": {"current along x": 0.36, "current along y": 0.36, "current along z": 0.29}}}, "Fermi_surface": {"r²SCAN": {"rho_lambda_1e-16_ohm_m2": {"along a": 9.45, "along c": 13.9, "mean": 10.6}, "mean_speed_1e5_m_s": 6.58, "ballistic_conductance_1e15_S_m2": {"(001)": 0.561, "(100)": 0.756, "(110)": 0.717, "(101)": 0.752, "(111)": 0.728}}, "PBEsol": {"rho_lambda_1e-16_ohm_m2": {"along a": 9.48, "along c": 12.5, "mean": 10.3}, "mean_speed_1e5_m_s": 6.28, "ballistic_conductance_1e15_S_m2": {"(001)": 0.602, "(100)": 0.761, "(110)": 0.725, "(101)": 0.765, "(111)": 0.737}}, "LAK": {"rho_lambda_1e-16_ohm_m2": {"along a": 9.43, "along c": 14.9, "mean": 10.7}, "mean_speed_1e5_m_s": 6.61, "ballistic_conductance_1e15_S_m2": {"(001)": 0.538, "(100)": 0.753, "(110)": 0.714, "(101)": 0.744, "(111)": 0.723}}, "HSE06": {"rho_lambda_1e-16_ohm_m2": {"along a": 9.44, "along c": 15.1, "mean": 10.8}, "mean_speed_1e5_m_s": 7.7, "ballistic_conductance_1e15_S_m2": {"(001)": 0.532, "(100)": 0.75, "(110)": 0.713, "(101)": 0.741, "(111)": 0.722}}, "r²SCAN with spin–orbit coupling": {"rho_lambda_1e-16_ohm_m2": {"along a": 9.52, "along c": 14.1, "mean": 10.7}, "mean_speed_1e5_m_s": 6.56, "ballistic_conductance_1e15_S_m2": {"(001)": 0.554, "(100)": 0.749, "(110)": 0.71, "(101)": 0.746, "(111)": 0.722}}}, "at_0_K": {"Hall_coefficient_1e-10_m3_C": {"r²SCAN": {"equal_mean_free_paths": {"field along a": 0.697, "field along c": -0.18, "mean": 0.405}, "equal_relaxation_times": {"field along a": 0.367, "field along c": -0.701, "mean": 0.011}}}, "largest_change_of_a_component_with_finer_meshes_and_sheets_in_r²SCAN": {"equal_mean_free_paths": {"1e-10_m3_C": 0.001, "percent_of_the_largest_component": 0.1}, "equal_relaxation_times": {"1e-10_m3_C": 0.002, "percent_of_the_largest_component": 0.3}}}, "copper_calculated_likewise": {"Hall_coefficient_at_295_K_1e-10_m3_C": {"with_the_phonons'_scattering": {"r²SCAN": -0.399, "PBEsol": -0.389, "RPBE": -0.477}, "equal_mean_free_paths": {"r²SCAN": -0.357, "PBEsol": -0.358, "LAK": -0.35, "HSE06": -0.375}, "equal_relaxation_times": {"r²SCAN": -0.452, "PBEsol": -0.453, "LAK": -0.444, "HSE06": -0.472}}, "transverse_magnetoresistance_at_100_T_nm_percent": {"r²SCAN": 0.027, "PBEsol": 0.027, "LAK": 0.027, "HSE06": 0.028}}, "structure_in_r²SCAN": {"conventional_cell": {"lengths_A": [4.3957, 4.3957, 8.6146], "angles_deg": [90.0, 90.0, 90.0]}, "primitive_vectors_A": [[-2.1978, 2.1978, 4.3073], [2.1978, -2.1978, 4.3073], [2.1978, 2.1978, -4.3073]], "fractional_sites": [["Nb", 0.5, 0.0, 0.5], ["Nb", 0.0, 0.5, 0.5], ["Nb", 0.2591, 0.2591, 0.0], ["Nb", 0.7409, 0.7409, 0.0], ["N", 0.0, 0.0, 0.0], ["N", 0.75, 0.25, 0.5], ["N", 0.25, 0.75, 0.5]]}, "notes_on_the_results": {"doubts": ["For a field along at least one axis, the Hall coefficient's sign depends on the scattering.", "In r²SCAN its bands' parts of the mean Hall coefficient for equal paths nearly cancel, so unequal scattering could change even its sign."]}, "run_times": ["r²SCAN relaxation of the crystal, with a search for lower electronic states, in our DFT code (7 atoms): 554 s on 32 vCPUs (Intel Xeon).", "r²SCAN Fermi sheets at 295 K, with their orbits in a magnetic field, in our DFT code (7 atoms): 209 s on 16 vCPUs (Intel Xeon).", "r²SCAN Fermi sheets at 0 K, with their orbits in a magnetic field, in our DFT code, 2 runs (7 atoms): 20 to 87 s each on 16 vCPUs (AMD EPYC, AMD EPYC 9755).", "PBEsol Fermi sheets at 295 K, with their orbits in a magnetic field, in our DFT code (7 atoms): 288 s on 16 vCPUs (Intel Xeon).", "LAK Fermi sheets at 295 K, with their orbits in a magnetic field, in our DFT code (7 atoms): 157 s on 16 vCPUs (Intel Xeon).", "HSE06 Fermi sheets at 295 K, with their orbits in a magnetic field, in our DFT code (7 atoms): 380 s on 16 vCPUs (Intel Xeon).", "r²SCAN with spin–orbit coupling Fermi sheets at 295 K, with their orbits in a magnetic field, in our DFT code (7 atoms): 172 s on 16 vCPUs (Intel Xeon).", "r²SCAN phonons and their Hall coefficient, in our DFT code (7 atoms): 17,845 s on 32 vCPUs (Intel Xeon)."]}